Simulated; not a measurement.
{"formula": "KCdAu3(CN)6", "space_group": "P312", "property": "elastic stiffness", "method": {"name": "r²SCAN, from the stresses under strains of about 1% with the atoms relaxed, at 0 K", "program": "dft", "known_error": "In our tests of r²SCAN on semiconductors and insulators without moments, the bulk modulus was typically 6% from the measured one (167 crystals), and the shear modulus 4%, mostly too high (57)."}, "notes": ["The constants are the independent ones, in Voigt's notation, with x along a and y in the plane of a and b.", "The first three moduli are a polycrystal's, as Hill's means of Reuss's and Voigt's bounds, and they give the sound speeds and the Debye temperature. The hydrostatic bulk modulus is a single crystal's, in the limit of zero pressure. The minimum conductivity is Cahill's estimate of what vibrations alone would carry in the same solid fully disordered, at high temperature, and isn't the crystal's.", "An elastically stable crystal can still have unstable vibrations.", "The values leave out spin–orbit coupling.", "The remaining notes are on the crystal's structure and ground state.", "The gap in r²SCAN is typically 20 to 30% too narrow, by our tests.", "With spin–orbit coupling a gap in r²SCAN is usually too narrow, so it needn't be nearer the real one than the gap without."], "caution": "Some of these results are doubtful; see the notes after them.", "values": {"bulk_modulus_GPa": 28.3, "shear_modulus_GPa": 8.6, "young_modulus_GPa": 23.3, "poisson_ratio": 0.36, "elastically_stable": true, "elastic_constants_GPa": {"C11": 25.0, "C12": 16.0, "C13": 40.8, "C33": 132, "C44": 15.3, "C15": 5.4}, "density_g_per_cm3": 4.46, "hydrostatic_bulk_modulus_GPa": 14.7, "bulk_modulus_bounds_GPa": [14.7, 41.9], "shear_modulus_bounds_GPa": [4.4, 12.7], "universal_anisotropy_index": 11, "bulk_over_shear_modulus": 3.31, "young_moduli_along_x_y_z_GPa": [7.8, 7.8, 50.9], "linear_compressibilities_along_x_y_z_per_TPa": [43.8, 43.8, -19.5], "longitudinal_sound_speed_km_per_s": 2.98, "transverse_sound_speed_km_per_s": 1.38, "mean_sound_speed_km_per_s": 1.56, "debye_temperature_K": 172, "minimum_lattice_thermal_conductivity_W_per_m_K": 0.44}, "structure": {"cell": {"a": 6.833, "c": 8.27}, "sites": [["K", "1a", 0, 0, 0], ["Cd", "1c", "1/3", "2/3", 0], ["Au", "3k", 0.8296, 0.1704, 0.5], ["C", "6l", 0.3366, 0.0257, 0.2921], ["N", "6l", 0.0633, 0.392, 0.1707]], "relaxed_in": "r²SCAN", "starting_structure": "a measured one from the Crystallography Open Database"}, "ground_state": {"method": "r²SCAN", "program": "dft", "energy_above_hull_meV_per_atom": 248, "magnetic_order": "none"}, "notes_on_the_results": {"notes": ["The crystal is so anisotropic that its polycrystal's moduli are only a rough guide."]}, "run_times": {"this_property": ["r²SCAN relaxation in a fixed cell for the elastic constants, 5 runs (17 atoms, 81 k-points): from 11 s (3 steps) to 28 s (6 steps) on 16 vCPUs (AMD EPYC), summing to 1.9 min."]}}